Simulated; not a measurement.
{"formula": "Fe2GaO2(BO3)", "space_group": "Pbam", "property": "refractive index and optical absorption", "method": {"name": "r²SCAN+U by independent particles, moved to HSE06's gap, without excitons, local fields, phonons or spin–orbit coupling", "program": "dft", "known_error": "We have no test on magnets, and in our tests on 54 other crystals with direct gaps over 1.2 eV, it missed the refractive index measured below the gap by 3% on average."}, "notes": ["In a magnet one shift for all transitions is crude, and those within an ion's own shell, which colour many such crystals, are missing.", "The onsets share the error of HSE06's gap. In our tests on 44 magnetic insulators of 3d metals, HSE06 missed the measured gap, mostly an edge of absorption, by 0.7 eV on average, and was usually too wide.", "Coordinates of k are in the reciprocal axes of the conventional cell.", "The remaining notes are on the crystal's structure and ground state.", "In our tests on oxides, the gap in r²SCAN with a U missed measured ones by 0.5 eV on average, and was about as often too wide as too narrow.", "r²SCAN+U can choose the wrong magnetic order, or give one to a crystal that really has none."], "caution": "The crystal's structure or ground state is in some doubt; see the notes after the results.", "values": {"refractive_index_at_long_wavelengths": 1.92, "electronic_permittivity": 3.69, "refractive_index_at_589_nm": 1.96, "refractive_index_at_589_nm_by_polarisation": {"along a": 1.99, "along b": 1.96, "along c": 1.93}, "birefringence_at_long_wavelengths": 0.051, "birefringence_at_589_nm": 0.056, "abbe_number": null, "onset_of_direct_absorption_at_1_per_μm_eV": 3.8, "onset_above_band_gap_eV": 1.55, "onset_of_direct_absorption_at_10_per_μm_eV": 5.29, "direct_absorption_at_589_nm_per_μm": 0, "efficiency_of_an_ideal_solar_cell_0.5_μm_thick_by_direct_absorption_percent": 1.3}, "structure": {"cell": {"a": 9.603, "b": 12.275, "c": 3.01}, "sites": [["Fe", "2a", 0, 0, 0], ["Fe", "2d", 0, 0.5, 0.5], ["Fe", "4g", -0.0061, 0.2741, 0], ["Ga", "4h", 0.2409, 0.1165, 0.5], ["B", "4h", 0.2385, 0.8643, 0.5], ["O", "4g", 0.1105, 0.1416, 0], ["O", "4g", 0.1262, 0.5858, 0], ["O", "4h", 0.1188, 0.3633, 0.5], ["O", "4h", 0.1629, 0.9604, 0.5], ["O", "4h", 0.1681, 0.7662, 0.5]], "relaxed_in": "r²SCAN+U (U = 2.5 eV on Fe)", "starting_structure": "a calculated one from the Materials Project"}, "ground_state": {"method": "r²SCAN+U", "program": "dft", "energy_above_hull_meV_per_atom": 0, "magnetic_order": "ferrimagnetic", "kind_of_order_is_decided_in_this_method": false}, "notes_on_the_results": {"notes": ["Every transition is moved up by 0.46 eV, which makes the least direct gap 2.89 eV, as in HSE06. The band gap in HSE06 is 2.25 eV, and without a phonon or the flip of a spin nothing is absorbed between the two.", "The transition across r²SCAN+U's least direct gap, at the zone-boundary point k = (0, 0, 0.5), is weak: its Kane energy 2|p|²/m is 0.01 eV, as a mean over polarisations (0.00 along a, 0.00 along b and 0.04 along c). That is summed over the 2 transitions within about 0.03 eV of the lowest. No transition at that point up to 3.0 eV higher has a mean Kane energy of 1 eV.", "Direct absorption that is under 1 per μm, but can still matter in a thick piece, begins at the least direct gap of 2.89 eV.", "Some polarisation reaches 1 per μm at 3.71 eV, and at 4.04 eV all of them do, a spread of 0.34 eV. By axis, it is first reached at 3.92 eV along a, 4.04 eV along b and 3.71 eV along c.", "Up to 10 eV, the mean ε₂, smoothed by 0.1 eV, has a peak of 3.7 at 7.5 eV.", "The mean index rises by 0.0285 from 656 to 486 nm, for an Abbe number of 33.6, which doesn't count, since with the flip of a spin the crystal could absorb some of that light across its band gap.", "Sunlight (AM1.5G) offers 9.8 mA/cm² above the band gap of 2.25 eV, of which a film 500 nm thick on a mirror, with no reflection at its front, absorbs 0.7 by direct transitions. With only the radiative loss of a perfect absorber with that gap, a film's efficiency would be 1.3%.", "The remaining notes are on the crystal's structure and ground state.", "The lowest calculated mixture of competing phases rests on the fitted energy of Fe, with which that metal's compounds are usually off by 0.1 eV for each of its atoms, and seldom by over 0.3. Alloys and other metal-rich compounds of Fe are left out in r²SCAN+U, and one of them might lower the mixture.", "The magnetic order is undecided, since the lowest states are too close to rank with confidence.", "The gap depends on the order: in r²SCAN+U and on the same k-points, another state, with opposed spins and no net moment, has a gap that is 0.06 eV wider."]}, "run_times": {"this_property": ["HSE06 single point with band energies (36 atoms, 24 k-points, bands at 3 k-points, spin-polarised): 2.8 min on 16 vCPUs (AMD EPYC).", "r²SCAN+U single point with independent-particle optics (36 atoms, 108 k-points, 54-point k-mesh for the optics, 291 bands, k·p interpolation between the k-points, spin-polarised): 2.1 min on 16 vCPUs (AMD EPYC).", "r²SCAN+U single point with independent-particle optics (36 atoms, 108 k-points, 1 k-point for the optics, 87 empty bands, spin-polarised): 2.2 min on 16 vCPUs (AMD EPYC).", "Together these used 1.9 vCPU-hours."]}}